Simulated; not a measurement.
{"formula": "Ba2Mg6Au3", "space_group": "P-62m", "property": "Bader charges", "method": {"name": "r²SCAN, with Bader's analysis of the density", "program": "our DFT code", "known_error": "In our tests on over 100 crystals, our DFT code's and VASP's mean charges of an element differed by 0.01 e in the median, and by about 0.3 e at most, in perchlorates, where our DFT code's match a calculation with all the electrons."}, "notes": ["Sites are numbered by element in the order of the structure's list, and are given only where an element's atoms differ by 0.05 e or more.", "A Bader charge is not an oxidation state: in a salt it's usually smaller, and in an alloy it also counts how the atoms share the space.", "Our own script averages the atoms' charges, and gives any maximum of the density on a bond between two like atoms of a non-metal or metalloid to those atoms.", "Electrons between the atoms, as in an electride, count as an atom's unless the density has a maximum there.", "The values leave out spin–orbit coupling."], "values": {"mean_charges_e": {"Ba": 1.23, "Mg": 0.88, "Au": -2.58}, "charges_of_unlike_sites_e": {"Mg1": 0.58, "Mg2": 1.18}, "mean_basin_volumes_Å3": {"Ba": 28.8, "Mg": 15.3, "Au": 48.0}}, "structure": {"cell": {"a": 8.658, "c": 4.515}, "sites": [["Ba", "2c", "1/3", "2/3", 0], ["Mg", "3f", 0.2018, 0, 0], ["Mg", "3g", 0.7098, 0, 0.5], ["Au", "3g", 0.3772, 0, 0.5]], "relaxed_in": "r²SCAN", "starting_structure": "a calculated one from the Alexandria database"}, "ground_state": {"method": "r²SCAN", "program": "our DFT code", "energy_above_hull_meV_per_atom": 94, "magnetic_order": "none"}, "run_times": {"this_property": ["Our DFT code, r²SCAN single point with Bader charges (11 atoms, 396 k-points): 96 s on 4 vCPUs (Intel Xeon)."]}}